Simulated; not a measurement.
{"material": "amorphous Zr₇₉B₁₃Si₈", "nominal_atomic_percent": {"B": 13.0, "Si": 8.0, "Zr": 79.0}, "how_its_cells_were_made": "The learned potential PET-MAD-S 1.6 cooled 6 melts of about 100 atoms (starting temperature 3700 to 4200 K) at 100 to 110 K/ps, with its pressure corrected to DFT's, to 45% of their starting temperature, and then to 300 K in a few ps. VASP, in r²SCAN at one k-point, without spin, then relaxed each glass's atoms and volume at 0 K. So fast a quench leaves more disorder than a real glass has, and the composition may really crystallise or unmix.", "cell": "Number 4 of 6. One cell's values scatter about the glass's.", "atoms_in_the_cell": {"B": 14, "Si": 8, "Zr": 81}, "structure": {"method": "A learned potential's quench, relaxed in r²SCAN by VASP.", "cubic_cell_side_angstrom": 12.775, "positions_angstrom": {"B": [[0.99, 2.55, 3.27], [2.43, 4.58, 8.2], [12.05, 9.31, 4.09], [6.97, 9.11, 11.91], [4.86, 7.15, 3.75], [5.53, 10.92, 1.97], [3.04, 5.26, 9.77], [9.83, 6.57, 3.74], [4.02, 7.22, 5.26], [8.0, 11.89, 8.74], [4.66, 5.49, 10.44], [5.79, 0.37, 11.78], [5.68, 1.53, 10.49], [7.37, 7.58, 12.49]], "Si": [[4.94, 2.17, 2.47], [7.9, 9.42, 5.55], [3.9, 3.79, 6.83], [11.98, 2.18, 8.11], [10.42, 8.9, 0.81], [11.85, 5.38, 9.99], [0.37, 2.05, 12.07], [8.25, 6.72, 8.68]], "Zr": [[6.8, 1.79, 4.64], [6.09, 7.67, 6.53], [2.91, 4.86, 12.18], [8.39, 4.46, 4.58], [2.42, 7.67, 3.51], [8.91, 12.05, 6.49], [9.27, 6.98, 6.1], [3.15, 1.0, 11.14], [7.96, 11.47, 11.21], [3.11, 10.21, 1.75], [5.2, 5.01, 4.85], [6.72, 4.35, 7.12], [1.25, 4.86, 2.8], [12.47, 4.72, 7.25], [5.19, 7.97, 1.21], [12.42, 4.72, 0.04], [2.14, 5.49, 5.77], [6.18, 7.54, 10.25], [1.19, 3.57, 10.03], [1.9, 7.28, 0.77], [7.67, 11.51, 3.69], [11.03, 7.57, 8.59], [9.73, 2.22, 6.17], [11.95, 6.98, 2.2], [4.87, 1.29, 6.86], [11.09, 4.49, 3.64], [2.67, 12.1, 8.77], [12.32, 7.3, 5.36], [2.3, 2.49, 1.24], [12.57, 2.17, 5.22], [6.91, 0.31, 1.27], [7.1, 3.79, 2.07], [5.86, 11.15, 6.56], [4.11, 9.42, 8.86], [12.17, 7.65, 11.59], [5.07, 9.49, 4.11], [1.28, 6.72, 8.95], [9.71, 4.39, 8.28], [4.62, 12.48, 3.75], [2.11, 10.58, 11.45], [4.25, 5.1, 2.17], [3.74, 12.71, 0.92], [10.03, 11.7, 1.53], [0.11, 0.2, 10.01], [0.52, 12.43, 0.55], [4.25, 6.27, 8.02], [6.25, 5.44, 12.48], [9.69, 3.6, 0.84], [10.83, 2.99, 10.78], [10.4, 10.72, 9.11], [3.06, 2.53, 4.49], [7.02, 4.43, 9.9], [7.46, 1.68, 8.28], [1.33, 10.3, 4.58], [9.29, 1.62, 3.14], [9.35, 5.73, 11.2], [9.18, 8.62, 11.14], [1.91, 2.1, 7.53], [9.9, 0.72, 9.08], [11.01, 9.74, 6.31], [0.01, 9.78, 1.89], [7.84, 9.5, 8.38], [3.36, 7.56, 11.02], [10.43, 0.53, 12.12], [12.34, 12.35, 6.97], [2.76, 12.18, 6.05], [2.55, 8.62, 6.54], [1.38, 0.2, 3.33], [11.32, 11.84, 4.09], [7.26, 7.22, 3.56], [5.65, 12.23, 9.37], [5.1, 2.71, 12.56], [4.37, 3.23, 9.39], [11.99, 2.01, 1.83], [9.02, 6.57, 1.36], [5.15, 10.62, 12.02], [0.6, 9.86, 8.79], [11.71, 10.59, 11.77], [7.7, 9.69, 1.24], [9.82, 9.0, 3.5], [7.8, 1.97, 11.51]]}}, "density": {"method": "The volume that VASP's r²SCAN gave after the learned potential's quench.", "known_error": "Against 31 measured amorphous metals it was 3% high on average, and its root-mean-square error in a change was 9%.", "g_per_cm3": 6.19}, "resistivity": {"method": "Calculated by the Kubo–Greenwood formula, in r²SCAN without spin, by our plane-wave PAW DFT code, at 500 eV on a shifted 3×3×3 mesh. The formula's delta function is broadened to a half-width of 0.1 eV at 1/e of its height. The conductivity is averaged over the axes. The structure is VASP's relaxed one, with no thermal motion, so the temperature enters only by the Fermi function. Spin–orbit coupling, localisation beyond the cell, and a real sample's impurities, voids and surfaces are left out.", "known_error": "It narrowly missed our bar on 93 measured amorphous metals with under 40% of Mn, Fe and Co. It was about 10% low on average, and the root-mean-square error of the logarithm was 26% (32% among films), against 53% for one constant. By a split made afterwards, the 71 that are based on transition metals give 21% against 28%, with 83% of clearly different pairs in the right order, where our bar is 85%. All ten that measure over 300 µΩ cm came out at 0.4 to 0.7 of that. Only one of the 93 held nitrogen, and none was a boride or phosphide of an early transition metal.", "at_300_k_microohm_cm": 173.0, "at_other_broadenings_microohm_cm": {"0.05 eV": 173.0, "0.2 eV": 172.0, "0.4 eV": 165.0}, "notes_on_the_results": {"cautions": ["Among the checked alloys that were calculated at 100 to 200 µΩ cm, one constant did as well as this method (22%), so a small difference from another such alloy may not be real."]}}, "density_of_states": {"method": "Our sums over the same levels, in r²SCAN without spin, by our plane-wave PAW DFT code, each broadened by exp(−x²/s²) with s = 0.15 eV, and counting both spins.", "known_error": "It wasn't checked against measurements. A measured Sommerfeld coefficient is larger than the bare one, by the electrons' coupling to vibrations and spins.", "at_the_fermi_level_per_ev_and_atom": 0.88}, "run_times": ["r²SCAN ground state and Kubo–Greenwood sums in our DFT code (103 atoms): 351 s on 16 vCPUs (AMD EPYC)."]}